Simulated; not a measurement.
{"formula": "LuCu2", "space_group": "Imma", "property": "orbital make-up of the electronic states", "method": {"name": "r²SCAN, with Löwdin's projections of the states", "program": "our DFT code", "known_error": "In our tests on 61 crystals, our DFT code and VASP agreed within 0.05 eV on a centre and 1 point on a share nine times in ten, but another choice of orbitals often changes a share by 10 to 60% of itself, and typically moves a centre by 0.1 eV, or by 0.3 for an early metal's d and 0.7 for a metal's p."}, "notes": ["Our DFT code projects the states on free atoms' orbitals, made orthogonal by Löwdin's method, and our own script averages over energy, so counts and shares are approximate.", "A shell's centre is the mean energy of the middle 80% of its filled states, over all its element's atoms, and its marks are the means around their 10% and 90% points. Its count includes its share of the bonds, so a formally empty shell has one too.", "Energies are from the Fermi level, and states are counted down to −12 eV, or −17 for Lu 5d. A shell may have gaps between its marks, so its centre is a mean and needn't be a level. Weight in a distant band can pull a mark far out, and the centre too.", "Densities of states are of both spins, and are converged to about 5%, except beside narrow peaks and in dips. Those at the Fermi level are averaged over about 0.1 eV, so beside a steep edge they take in its tail.", "The rest of the states lies in shells that aren't named, such as most elements' outer s, or in no orbital, as between the atoms. Most metals' empty p shells aren't projected on, so their neighbours' counts and shares take in part of that weight.", "The d shell of Lu is wide enough to take in part of the neighbours' states, so its weight in the filled states and at the Fermi level can be too high.", "r²SCAN puts Lu's filled 4f levels too high, so their centre is too shallow.", "These states are calculated without spin–orbit coupling, which would split Lu 4f."], "caution": "The crystal's structure or ground state is in some doubt; see the notes after the results.", "structure": {"cell": {"a": 4.231, "b": 6.594, "c": 7.133}, "sites": [["Lu", "4e", 0, 0.25, 0.0474], ["Cu", "8h", 0, 0.0533, 0.6648]], "relaxed_in": "r²SCAN", "starting_structure": "a calculated one from the Materials Project"}, "values": {"filled_shells": {"Lu 5d": {"electrons_per_atom": 2.3, "centre_eV": -2.62, "lower_mark_eV": -5.2, "upper_mark_eV": -0.3}, "Lu 4f": {"electrons_per_atom": 14.0, "centre_eV": -5.04, "lower_mark_eV": -5.1, "upper_mark_eV": -5.0}, "Cu 3d": {"electrons_per_atom": 9.7, "centre_eV": -3.33, "lower_mark_eV": -4.2, "upper_mark_eV": -2.3}}, "states_at_the_fermi_level_per_eV_per_atom": 0.51, "mean_states_per_eV_per_atom_in_ranges_from_the_fermi_level": {"−1.5 to 0 eV": 0.42, "−0.3 to 0 eV": 0.52, "0 to 0.3 eV": 0.56, "0 to 1.5 eV": 0.64}, "shares_at_the_fermi_level_percent": {"Lu 5d": 55, "Cu 3d": 9, "the rest": 36}, "states_at_the_fermi_level_per_eV_per_atom_of_its_element": {"Lu 5d": 0.84, "Lu 4f": 0.002, "Cu 3d": 0.072}}, "ground_state": {"method": "r²SCAN", "program": "our DFT code", "energy_above_hull_meV_per_atom": 0, "magnetic_order": "none"}, "notes_on_the_results": {"notes": ["Within 1.5 eV of the Fermi level the density of states, per eV and atom and averaged over about 0.1 eV, is highest (0.80) at the upper end of that range. Within 1.5 eV of the Fermi level it is lowest (0.31) at −0.85 eV.", "The remaining notes are on the crystal's structure and ground state.", "Learned potentials relaxed some other structures of this formula and put them higher, and DFT didn't calculate them, so one may still be lower."]}, "run_times": {"this_property": ["Our DFT code, r²SCAN single point with density of states (6 atoms, 10×10×10 k-mesh, 18×18×18 k-mesh for the density of states): 25 s on 16 vCPUs (AMD EPYC)."]}}